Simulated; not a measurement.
{"formula": "Mg5Ni6Si", "space_group": "Immm", "property": "orbital make-up of the electronic states", "method": {"name": "r²SCAN, with Löwdin's projections of the states", "program": "our DFT code", "known_error": "In our tests on 61 crystals, our DFT code and VASP agreed within 0.05 eV on a centre and 1 point on a share nine times in ten, but another choice of orbitals often changes a share by 10 to 60% of itself, and typically moves a centre by 0.1 eV, or by 0.3 for an early metal's d and 0.7 for a metal's p."}, "notes": ["Our DFT code projects the states on free atoms' orbitals, made orthogonal by Löwdin's method, and our own script averages over energy, so counts and shares are approximate.", "A shell's centre is the mean energy of the middle 80% of its filled states, over all its element's atoms, and its marks are the means around their 10% and 90% points. Its count includes its share of the bonds, so a formally empty shell has one too.", "Energies are from the Fermi level, and states are counted down to −12 eV, or −17 for Si 3p. A shell may have gaps between its marks, so its centre is a mean and needn't be a level. Weight in a distant band can pull a mark far out, and the centre too.", "Densities of states are of both spins, and are converged to about 5%, except beside narrow peaks and in dips. Those at the Fermi level are averaged over about 0.1 eV, so beside a steep edge they take in its tail.", "The rest of the states lies in shells that aren't named, such as most elements' outer s, or in no orbital, as between the atoms. Most metals' empty p shells aren't projected on, so their neighbours' counts and shares take in part of that weight."], "values": {"filled_shells": {"Ni 3d": {"electrons_per_atom": 9.1, "centre_eV": -1.84, "lower_mark_eV": -3.1, "upper_mark_eV": -0.9}, "Si 3p": {"electrons_per_atom": 3.5, "centre_eV": -4.4, "lower_mark_eV": -6.5, "upper_mark_eV": -1.2}}, "states_at_the_fermi_level_per_eV_per_atom": 0.58, "mean_states_per_eV_per_atom_in_ranges_from_the_fermi_level": {"−1.5 to 0 eV": 1.17, "−0.3 to 0 eV": 0.7, "0 to 0.3 eV": 0.49, "0 to 1.5 eV": 0.34}, "shares_at_the_fermi_level_percent": {"Ni 3d": 61, "Si 3p": 6, "the rest": 33}, "states_at_the_fermi_level_per_eV_per_atom_of_its_element": {"Ni 3d": 0.7, "Si 3p": 0.41}}, "structure": {"cell": {"a": 4.207, "b": 5.94, "c": 12.64}, "sites": [["Mg", "2a", 0, 0, 0], ["Mg", "4i", 0, 0, 0.32], ["Mg", "4j", 0.5, 0, 0.163], ["Ni", "4h", 0, 0.2144, 0.5], ["Ni", "8l", 0, 0.2728, 0.1516], ["Si", "2d", 0.5, 0, 0.5]], "relaxed_in": "r²SCAN", "starting_structure": "a calculated one from the Alexandria database"}, "ground_state": {"method": "r²SCAN", "program": "our DFT code", "energy_above_hull_meV_per_atom": 86, "magnetic_order": "none"}, "notes_on_the_results": {"notes": ["Within 1.5 eV of the Fermi level the density of states, per eV and atom and averaged over about 0.1 eV, is highest (2.87) at the lower end of that range. Within 1.5 eV of the Fermi level it is lowest (0.24) at −0.50 eV."]}, "run_times": {"this_property": ["Our DFT code, r²SCAN single point with density of states (12 atoms, 9×9×9 k-mesh, 17×17×17 k-mesh for the density of states): 99 s on 16 vCPUs (Intel Xeon)."]}}